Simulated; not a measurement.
{"formula": "YB4", "space_group": "P4/mbm", "property": "plasma frequency and Fermi velocity", "method": {"name": "r²SCAN", "program": "The DFT code and BoltzTraP2 26.3.1", "known_error": "In our tests on 28 metals, its plasma frequencies missed the measured ones by 13% in the median and were mostly too high, most of all in the magnets Fe and FeSn, at 1.7 and 2.6 times the measured."}, "notes": ["BoltzTraP2 interpolated the bands from 672 irreducible k-points. The sums over the Fermi surface are at 300 K, without spin–orbit coupling. The plasma frequency is Drude's, unscreened. All electrons are taken to have one mean free path λ, which isn't calculated. Correlations that make electrons heavier are left out."], "structure": {"cell": {"a": 7.103, "c": 4.018}, "sites": [["Y", "4g", 0.182, 0.682, 0], ["B", "4e", 0, 0, 0.2032], ["B", "4h", 0.4127, 0.9127, 0.5], ["B", "8j", 0.0385, 0.1757, 0.5]], "relaxed_in": "r²SCAN", "starting_structure": "a calculated one from the Materials Project"}, "values": {"plasma_frequency_eV": 3.33, "rms_fermi_velocity_1e5_m_per_s": 6.63, "resistivity_times_mean_free_path_1e-16_ohm_m2": 31.0, "lowest_plasma_frequency_eV": 2.92, "highest_plasma_frequency_eV": 4.04, "resistivity_times_mean_free_path_along_best_axis_1e-16_ohm_m2": 21.3, "resistivity_times_mean_free_path_along_worst_axis_1e-16_ohm_m2": 40.2}, "ground_state": {"method": "r²SCAN", "program": "dft", "energy_above_hull_meV_per_atom": 0, "magnetic_order": "none"}, "notes_on_the_results": {"notes": ["The plasma frequency is 2.92 eV in the ab plane and 4.04 along c, with a root mean square of 3.33.", "The resistivity times λ is 40.2 × 10⁻¹⁶ Ω m² in the ab plane and 21.3 along c, with a harmonic mean of 31.0."]}, "run_times": {"this_property": ["r²SCAN single point with band energies, 7 runs (20 atoms, 216 k-points): from 5 s (bands at 115 k-points) to 30 s (bands at 255 k-points) on 16 vCPUs, summing to 1.8 min.", "BoltzTraP2, band interpolation and Boltzmann transport, 4 runs (20 atoms, 4 bands): from 5 s (48 irreducible k-points) to 9 s (672 irreducible k-points) on 4 vCPUs (AMD EPYC), summing to 26 s.", "Together these used 31 vCPU-minutes."]}}